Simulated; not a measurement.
{"formula": "RuAl2", "space_group": "I4/mmm", "property": "optical response and colour of a metal", "method": {"name": "r²SCAN", "program": "dft", "known_error": "In our tests on 21 metals, its reflectance near 633 nm missed the measured one by 4 percentage points in the median, but by 19 to 28 in copper, TiN and AuAl₂, and in an earlier test by 38 in VN."}, "notes": ["The spectrum is that of independent particles, without local fields or spin–orbit coupling. The free electrons' damping isn't calculated, but taken as 0.1 eV. The transitions between bands are smeared by 0.1 eV, and their lifetimes, which would smooth peaks and dips, are left out.", "A reflectance is a flat surface's at normal incidence, and the colour is that of its mirror reflection in daylight. They and ε are means over polarisations. The film is free-standing and has that mean ε, and the sunlight is AM1.5G. The sphere is far smaller than the wavelength, and a value for a range is a mean over photon energy.", "The remaining notes are on the crystal's structure and ground state.", "A real form can lie above another if it is made at high pressure or temperature. DFT can also misrank two forms, as r²SCAN puts rutile above anatase, and hcp Co above bcc."], "caution": "Some of these results are doubtful; see the notes after them.", "values": {"unscreened_plasma_energy_of_free_electrons_eV": null, "polarisation_of_plasmon_and_onset": "none, as they are those of the mean ε", "lowest_plasmon_eV": null, "interband_onset_eV": 0.61, "reflectance_percent": {"450 nm": 51, "550 nm": 44, "633 nm": 44, "650 nm": 43}, "permittivity_at_633_nm": {"ε1": 22, "ε2": 8.2}, "interband_ε2": {"0.5 eV": 0.08, "0.75 eV": 3.2, "1 eV": 5.5, "1.25 eV": 6.1, "1.5 eV": 5.1, "2 eV": 8.6, "3 eV": 24, "5 eV": 14}, "colour_CIELAB": {"L*": 73, "a*": 1, "b*": -6, "C*": 6}, "sunlight_absorbed_by_an_opaque_piece_percent": 56, "daylight_through_a_10_nm_film_percent": 29, "width_of_hyperbolic_range_eV": 0.0, "absorption_of_a_small_sphere_in_water_um2_per_um3": {"400 to 700 nm": 4.2, "700 to 1350 nm": 1.4}, "mean_interband_ε2_from_800_to_2500_nm": 4.3}, "structure": {"cell": {"a": 3.122, "c": 8.445}, "sites": [["Ru", "2a", 0, 0, 0], ["Al", "4e", 0, 0, 0.3409]], "relaxed_in": "r²SCAN", "starting_structure": "a calculated one from the Materials Project"}, "ground_state": {"method": "r²SCAN", "program": "dft", "energy_above_hull_meV_per_atom": 20, "magnetic_order": "none"}, "notes_on_the_results": {"notes": ["In this method it is a semimetal, whose few free carriers depend on how the Fermi level is smeared. Their plasma energy comes out about 0.7 eV (0.6 across c and 0.9 along c), which is too rough to count as a value, and the plasmon gets none either.", "Up to 8 eV, the mean ε₂ of the transitions between bands has a local peak of 24 at 3.0 eV. It first reaches 1 at 0.61 eV.", "At 633 nm, depending on the polarisation, it reflects 43% across c and 45% along c, a contrast of 3 points by the unrounded values.", "The absorption of a small sphere of it in water has no strong, clear peak between 0.5 and 5 eV, but rises to 33 μm² per μm³ by 5 eV. The sphere's plasmon needs ε₁ near −3.5 and a small ε₂.", "From 3.91 eV to 5.34 eV, ε₁ is negative for one polarisation and positive for another, and that is the widest of several such stretches. But to count as hyperbolic it has to be larger in size than ε₂ in both, and no such range is 0.05 eV wide. Within that stretch it comes nearest at 4.80 eV, where ε is 6.5 + 14i across c and −4.8 + 13i along c.", "The remaining notes are on the crystal's structure and ground state.", "The crystal lies 20 meV per atom above another structure of this formula, one from the Materials Project in space group Fddd.", "The ground state's bands, in r²SCAN, touch or overlap only slightly, and that functional can close a real gap."]}, "run_times": {"this_property": ["r²SCAN single point with independent-particle optics (3 atoms, 1,600 k-points, 19 empty bands): 4.0 min on 4 vCPUs (AMD EPYC)."]}}